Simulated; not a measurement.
{"formula": "SrS2O7", "space_group": "P-1", "property": "electronic permittivity and Born charges", "method": {"name": "HSE06 perturbation theory, with the ions held, on the structure from r²SCAN", "program": "dft", "known_error": "In our tests of HSE06 on 19 crystals without moments, the electronic permittivity was typically 2% from the measured one, and at worst 35% too low."}, "notes": ["The indices and the reflectance, at normal incidence, hold well below the gap and above the vibrations, and the polarisability is by Clausius and Mossotti's relation. A single permittivity is a mean over directions, and the single index and the reflectance follow from the mean electronic permittivity. The principal indices are listed lowest first, and the birefringence is their spread.", "Tensors have x along a and y in the plane of a and b, and a Born tensor is that of the atom at its site's listed position, with a row for each direction of the field. An element's sites are numbered in the structure's order.", "The structure's stability wasn't tested in HSE06.", "The remaining notes are on the crystal's structure and ground state.", "The gap in r²SCAN is typically 20 to 30% too narrow, by our tests."], "structure": {"cell": {"a": 5.542, "b": 7.751, "c": 9.45, "alpha": 93.94, "beta": 97.18, "gamma": 109.27}, "sites": [["Sr", "1a", 0, 0, 0], ["Sr", "1h", 0.5, 0.5, 0.5], ["S", "2i", 0.0018, 0.6485, 0.2661], ["S", "2i", 0.3262, 0.7289, 0.8148], ["O", "2i", 0.0764, 0.7949, 0.1769], ["O", "2i", 0.1439, 0.3187, 0.6245], ["O", "2i", 0.122, 0.8065, 0.8165], ["O", "2i", 0.2072, 0.5814, 0.3176], ["O", "2i", 0.2034, 0.5169, 0.8519], ["O", "2i", 0.407, 0.7169, 0.6756], ["O", "2i", 0.4637, 0.1958, 0.0665]], "relaxed_in": "r²SCAN", "starting_structure": "a guess, made by putting other elements into another crystal's structure, and relaxing or resizing it with learned potentials"}, "values": {"electronic_permittivity": 1.98, "refractive_index": 1.41, "principal_refractive_indices": [1.394, 1.411, 1.416], "birefringence": 0.022, "reflectance_below_the_gap": 0.029, "electronic_polarisability_Å3_per_formula_unit": 11.1, "electronic_permittivity_tensor": [[1.99, 0.01, -0.01], [0.01, 1.99, 0.02], [-0.01, 0.02, 1.96]], "born_charges_e": [{"site": "Sr1", "mean": 2.67, "tensor": [[2.69, -0.02, -0.23], [-0.16, 2.96, -0.09], [0.3, 0.07, 2.36]]}, {"site": "Sr2", "mean": 2.55, "tensor": [[3.0, -0.16, -0.05], [-0.15, 1.72, -0.08], [-0.41, -0.14, 2.94]]}, {"site": "S1", "mean": 3.41, "tensor": [[3.28, -0.1, 0.02], [0.34, 3.64, 0.13], [0, -0.41, 3.3]]}, {"site": "S2", "mean": 3.34, "tensor": [[3.37, 0.28, -0.04], [-0.06, 3.51, 0.27], [-0.2, 0.69, 3.13]]}, {"site": "O1", "mean": -1.38, "tensor": [[-0.81, -0.04, 0.04], [-0.02, -1.98, 0.86], [-0.03, 0.78, -1.35]]}, {"site": "O2", "mean": -1.28, "tensor": [[-1.49, -0.1, 0.6], [-0.05, -0.9, -0.01], [0.7, 0.15, -1.44]]}, {"site": "O3", "mean": -1.3, "tensor": [[-1.79, 0.46, 0.25], [0.65, -1.18, -0.25], [0.32, -0.3, -0.92]]}, {"site": "O4", "mean": -1.32, "tensor": [[-1.86, 0.46, -0.58], [0.22, -0.92, 0.14], [-0.59, 0.31, -1.16]]}, {"site": "O5", "mean": -1.46, "tensor": [[-0.86, -0.49, -0.18], [-0.46, -2.48, -0.43], [-0.17, -0.5, -1.04]]}, {"site": "O6", "mean": -1.28, "tensor": [[-1.18, 0.04, 0.59], [0.04, -0.89, -0.11], [0.6, -0.25, -1.77]]}, {"site": "O7", "mean": -1.35, "tensor": [[-1.5, -0.42, -0.57], [-0.5, -1.14, -0.51], [-0.58, -0.45, -1.39]]}]}, "ground_state": {"method": "r²SCAN", "program": "dft", "energy_above_hull_meV_per_atom": 16, "magnetic_order": "none"}, "run_times": {"this_property": ["HSE06 single point (20 atoms, 8 k-points): 11 s on 16 vCPUs (AMD EPYC).", "HSE06 DFPT permittivity and Born charges with their ground state (20 atoms, 8 k-points, further k-points of its own for the field's response): 62 s on 16 vCPUs (AMD EPYC).", "Together these used 19 vCPU-minutes."]}}